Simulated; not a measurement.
{"formula": "AlRhCl6", "space_group": "C2", "property": "spin–orbit splittings at the band edges", "method": {"name": "r²SCAN with spin–orbit coupling", "program": "dft", "known_error": "In our tests on 11 semiconductors with no atom heavier than tellurium, r²SCAN's split-off energies were typically 5% under the measured ones (in Carrier and Wei, arXiv:cond-mat/0403409), while its gaps are usually too narrow, and its spin splittings have had only one test against measurement (Sakano et al., arXiv:1205.3005)."}, "notes": ["The bands, and so the gap, were made self-consistent with spin–orbit coupling, with no atom moved.", "Coordinates of k are in the reciprocal axes of the conventional cell.", "The remaining notes are on the crystal's structure and ground state.", "In our tests on compounds of Rh, Ir, Pd, Pt or Au with oxygen or a halogen, the gap in r²SCAN+rVV10 was typically 30 to 50% narrower than HSE06's, which may itself be too wide."], "structure": {"cell": {"a": 5.937, "b": 10.276, "c": 6.058, "beta": 108.34}, "sites": [["Al", "2a", 0, 0, 0], ["Rh", "2a", 0, 0.3333, 0], ["Cl", "4c", 0.2197, 0.1652, 0.2311], ["Cl", "4c", 0.2483, 0.991, 0.7711], ["Cl", "4c", 0.248, 0.8439, 0.2292]], "relaxed_in": "r²SCAN+rVV10", "starting_structure": "a calculated one from the Open Quantum Materials Database"}, "values": {"r²SCAN_gap_without_the_coupling_eV": 2.17, "r²SCAN_gap_with_the_coupling_eV": 2.16, "valence_top_at": "near k = (0.03, 1, −0.01)", "conduction_bottom_at": "near k = (0.01, 0.77, −0.5)", "valence_spin_splitting_meV": 5, "valence_spin_splitting_coefficient_α_eV_Å": 0.08, "conduction_spin_splitting_meV": 4}, "ground_state": {"method": "r²SCAN+rVV10", "program": "dft", "energy_above_hull_meV_per_atom": 0, "magnetic_order": "none"}, "notes_on_the_results": {"notes": ["Without the coupling, neither edge is a threefold level that lies clear of the other bands, so no split-off energy is given.", "Spins at the valence edge: the band's two branches lie 5.1 meV apart. The edge lies 0.031 Å⁻¹ from the zone-boundary point k = (0, 1, 0), where time reversal makes them meet, and 1.3 meV higher than the band there. Near that point they part by 2αk, with a linear coefficient α of 0.08 eV Å roughly along [1 0 0], under 0.05 roughly along [1 0 3], and next to nothing at right angles to both. The spins mix Rashba's pattern with Dresselhaus's. Their component along any one axis makes up at most 87% of their squared length, with each direction of k weighted by its splitting squared. Rashba's pattern makes up 17% of the spins' squared length, with the same weights.", "Spins at the conduction edge: the band's two branches lie 3.7 meV apart. The edge lies 0.143 Å⁻¹ from the zone-boundary point k = (0, 1, 0.5), where time reversal makes them meet, and 5.4 meV lower than the band there. That is more than the splitting, so the edge has been moved by something else, and no linear coefficient describes it."]}, "run_times": {"this_property": ["r²SCAN single point, 2 runs (8 atoms): 5 s (60 k-points) and 18 s (240 k-points) on 4 vCPUs.", "r²SCAN single point with band energies, 3 runs (8 atoms, 60 k-points): from 12 s (bands at 15 k-points) to 14 s (bands at 114 k-points) on 4 vCPUs, summing to 39 s.", "r²SCAN+SOC single point with band energies (8 atoms, 60 k-points, with a search for the band edges over many further k-points): 19 s on 16 vCPUs (AMD EPYC).", "Together these used 9.2 vCPU-minutes."]}}